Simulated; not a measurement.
{"formula": "RuSnSb6", "space_group": "C2/m", "property": "orbital make-up of the electronic states", "method": {"name": "r²SCAN+rVV10, with Löwdin's projections of the states", "program": "our DFT code", "known_error": "In our tests on 61 crystals, our DFT code and VASP agreed within 0.05 eV on a centre and 1 point on a share nine times in ten, but another choice of orbitals often changes a share by 10 to 60% of itself, and typically moves a centre by 0.1 eV, or by 0.3 for an early metal's d and 0.7 for a metal's p."}, "notes": ["Our DFT code projects the states on free atoms' orbitals, made orthogonal by Löwdin's method, and our own script averages over energy, so counts and shares are approximate.", "A shell's centre is the mean energy of the middle 80% of its filled states, over all its element's atoms, and its marks are the means around their 10% and 90% points. Its count includes its share of the bonds, so a formally empty shell has one too.", "Energies are from the Fermi level, and states are counted down to −12 eV, or −17 for Sn 5s, Sn 5p, Sb 5s and Sb 5p. A shell may have gaps between its marks, so its centre is a mean and needn't be a level. Weight in a distant band can pull a mark far out, and the centre too.", "Densities of states are of both spins, and are converged to about 5%, except beside narrow peaks and in dips. Those at the Fermi level are averaged over about 0.1 eV, so beside a steep edge they take in its tail.", "The rest of the states lies in shells that aren't named, such as most elements' outer s, or in no orbital, as between the atoms. Most metals' empty p shells aren't projected on, so their neighbours' counts and shares take in part of that weight.", "These states are calculated without spin–orbit coupling, which would split Sb 5p and Sn 5p."], "values": {"filled_shells": {"Ru 4d": {"electrons_per_atom": 7.6, "centre_eV": -2.42, "lower_mark_eV": -4.8, "upper_mark_eV": -0.9}, "Sn 5s": {"electrons_per_atom": 1.5, "centre_eV": -7.75, "lower_mark_eV": -11.1, "upper_mark_eV": -3.1}, "Sn 5p": {"electrons_per_atom": 2.5, "centre_eV": -4.16, "lower_mark_eV": null, "upper_mark_eV": -1.5}, "Sb 5s": {"electrons_per_atom": 1.7, "centre_eV": -9.53, "lower_mark_eV": -11.8, "upper_mark_eV": -4.8}, "Sb 5p": {"electrons_per_atom": 3.2, "centre_eV": -3.25, "lower_mark_eV": -7.4, "upper_mark_eV": -0.9}}, "states_at_the_fermi_level_per_eV_per_atom": 0.3, "mean_states_per_eV_per_atom_in_ranges_from_the_fermi_level": {"−1.5 to 0 eV": 0.5, "−0.3 to 0 eV": 0.29, "0 to 0.3 eV": 0.37, "0 to 1.5 eV": 0.42}, "shares_at_the_fermi_level_percent": {"Sb 5p": 58, "Ru 4d": 21, "Sb 5s": 10, "Sn 5s": 6, "Sn 5p": 3, "the rest": 3}, "states_at_the_fermi_level_per_eV_per_atom_of_its_element": {"Ru 4d": 0.5, "Sn 5s": 0.15, "Sn 5p": 0.063, "Sb 5s": 0.039, "Sb 5p": 0.23}}, "structure": {"cell": {"a": 13.707, "b": 9.569, "c": 9.778, "beta": 134.4}, "sites": [["Ru", "4e", 0.25, 0.25, 0], ["Sn", "4f", 0.25, 0.25, 0.5], ["Sb", "4i", 0.1293, 0, 0.2634], ["Sb", "4i", 0.1777, 0, 0.0213], ["Sb", "8j", 0.0212, 0.3509, 0.8717], ["Sb", "8j", 0.1452, 0.153, 0.6681]], "relaxed_in": "r²SCAN+rVV10", "starting_structure": "a calculated one from the Alexandria database"}, "ground_state": {"method": "r²SCAN+rVV10", "program": "our DFT code", "energy_above_hull_meV_per_atom": 96, "magnetic_order": "none"}, "notes_on_the_results": {"notes": ["Part of Sn 5p lies far down, among the s bands, which pull its lower mark down to −10.0 eV, so that isn't given as a value.", "Within 1.5 eV of the Fermi level the density of states, per eV and atom and averaged over about 0.1 eV, is highest (0.85) at −1.45 eV. Within 1.5 eV of the Fermi level it is lowest (0.27) at −0.05 eV."]}, "run_times": {"this_property": ["Our DFT code, r²SCAN+rVV10 single point with density of states (16 atoms, 5×5×5 k-mesh, 10×10×10 k-mesh for the density of states): 65 s on 16 vCPUs (AMD EPYC)."]}}